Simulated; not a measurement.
{"step": "CH4* → CH3* + H*", "face": "Ni₂Al₃(10-11)", "about": "Part of a network of reactions for the thermal atomic layer deposition of Ni2Al3 on itself. The slab was cut from the crystal at rev-vdW-DF2's lattice (a = 4.023, c = 4.895 Å), and is 8.5 Å thick, with its lowest 56% of atoms held and Al outermost. In rev-vdW-DF2 it had the lowest surface energy of 27 endings of 9 low-index faces that aren't polar, each in its smallest cell, at chemical potentials midway between those of the film's equilibria with its two neighbouring solids. In rev-vdW-DF2's tests of this slab with Cl, CO and an adatom, a finer k-mesh than the energies' moved an energy of adsorption by up to 0.01 eV (0.9%), a wider cell (where the site was the same) by 0.01 eV (0.9%), and more held layers by 0.04 eV (2.9%), where the percentages are of those energies' mean size.", "method": "Plane-wave PAW DFT in our DFT code. rev-vdW-DF2 made the structures and vibrations, from starts that learned potentials proposed, and r²SCAN+rVV10, optB88-vdW and RPBE are single points on those structures. optB88-vdW is close kin to rev-vdW-DF2, so their agreement shows little, and RPBE has no dispersion, so it binds large fragments too weakly. A star marks what is adsorbed. Each fragment is alone in its cell on a clean face, where a film that grows is crowded and rough. Energies are electronic, with no zero-point energy unless they say so. The slab is Al60Ni30, with its lowest 50 atoms held, in a cell of 1.21 nm² by 25 Å, with a dipole correction. Its k-mesh is 2×2 shifted for structures and 3×3 for energies, which are extrapolated from a Gaussian smearing of 0.2 eV. Each energy had a search for lower electronic states. rev-vdW-DF2's also tested for a magnet, and the other methods have spin only where it found one. Wavenumbers are with the slab held still, so by the reduced mass the stretch of a bond to one of its atoms is too low, by up to about half where that atom is much the lighter. Reactants and products are each at their lowest found, and apart, from runs that aren't among those timed here. Free molecules and solids were relaxed in rev-vdW-DF2 too, in cells and meshes of their own, and each method has one cutoff for them and the slab. Atoms count as bonded within 1.22 times the sum of their covalent radii plus 0.1 Å, and hollows of different stacking aren't told apart.", "search": "The learned potential PET-MAD began 18 scans and 40 guesses with the bonds half made, and refined the lowest, which it also tried at 24 other places. Another learned potential climbed from 32 copies of the lowest tops. DFT tried 3 of the lowest paths, and a lower one may exist. Moves between sites and conformers are taken to be faster than the step. One calculator jumped between all these structures, which is the likely cause of any warning on its trajectory's energy.", "known_errors": ["Against 15 barriers of small molecules on Ru, Rh, Ir and NiAl, derived from measurements (three are those of functionals that match molecular beams, one of them RPBE), the mean absolute error was 0.41 eV (46% of the mean size) in rev-vdW-DF2, 0.50 (55%) in r²SCAN+rVV10, 0.35 (39%) in optB88-vdW and 0.16 (18%) in RPBE. On average rev-vdW-DF2 put the 7 from the gas 0.56 eV (77%) too low, the 5 splittings on the surface 0.29 eV (31%) too low and the 3 recombinations 0.28 eV (22%) too high. In rev-vdW-DF2, 29 differences between them of over 0.2 eV (0.87 on average) were 58% off, and 86% had the right sign. So rev-vdW-DF2 missed our pass mark (0.2 eV and 25%, with differences under 50% off and 85% right in sign). RPBE met it. Trends between faces are barely tested. No measured case had a halogen, a precursor or a large ligand, or was on Mo or a silicide.", "A random 162 steps were searched again on PET-MAD alone, about three times as hard and from another seed. In rev-vdW-DF2 its top was over 0.1 eV lower (about 14% of a typical barrier) in 24, and that much higher in 11. Only 10 of the lower ones were converged saddles that lead to the products, and those were at most 0.5 eV lower.", "As a test of the program alone, VASP made r²SCAN+rVV10 single points on the same structures for 1099 steps of smaller fragments without spin. Its barriers differed from our DFT code's by a mean 0.004 eV (0.6% of their mean size), and by at most 0.03."], "outcome": "The top is a saddle that was converged on DFT's forces, with a negative curvature along its mode. DFT relaxations from its two sides gave the structures before and after it. Those could stop at 0.05 eV/Å, so either may be a shelf and no true minimum.", "top_above_the_reactants_eV": {"rev-vdW-DF2": 1.09, "r²SCAN+rVV10": 1.14, "optB88-vdW": 1.13, "RPBE": 1.25, "range": "0.16 eV, 14% of their mean size (0.05 eV without RPBE)"}, "top_above_the_free_molecule_eV": {"rev-vdW-DF2": 0.95, "r²SCAN+rVV10": 1.0, "optB88-vdW": 0.97, "RPBE": 1.3, "range": "0.35 eV, 33% of their mean size (0.05 eV without RPBE)", "signs": "agree"}, "reaction_energy_eV": {"rev-vdW-DF2": -0.47, "r²SCAN+rVV10": -0.53, "optB88-vdW": -0.53, "RPBE": -0.3, "range": "0.23 eV, 50% of their mean size (0.06 eV without RPBE)", "signs": "agree"}, "rates": {"about": "By transition-state theory, at kT/h over the highest in free energy of the top and the two sides, with no tunnelling, diffusion or count of equivalent paths. Where two fragments meet, a constant is per site, and is to be multiplied by both coverages. The adsorbate's atoms vibrate harmonically on a rigid slab, with imaginary modes and those under 50 cm⁻¹ raised to that, which understates the entropy of what is loosely bound.", "°C": [200, 300, 400], "forward": {"rev-vdW-DF2_zero_point_change_to_the_top_eV": -0.15, "rev-vdW-DF2_prefactor_over_the_top_at_300_°C_per_s": "9.0e+09", "log10_rate_constant_per_s": {"rev-vdW-DF2": [0.0, 1.7, 2.9], "r²SCAN+rVV10": [-0.6, 1.2, 2.5], "optB88-vdW": [-0.4, 1.3, 2.6], "RPBE": [-1.7, 0.3, 1.7], "range": [1.7, 1.4, 1.2], "range_without_RPBE": [0.6, 0.5, 0.4]}}, "backward": {"rev-vdW-DF2_zero_point_change_to_the_top_eV": -0.03, "rev-vdW-DF2_prefactor_over_the_top_at_300_°C_per_s": "2.1e+12", "log10_rate_constant_per_s": {"rev-vdW-DF2": [-3.9, -1.0, 1.0], "r²SCAN+rVV10": [-5.2, -2.1, 0.0], "optB88-vdW": [-5.0, -2.0, 0.1], "RPBE": [-3.9, -1.0, 1.0], "range": [1.3, 1.1, 1.0], "range_without_RPBE": [1.3, 1.1, 1.0]}}, "from_the_gas": {"about": "Of an ideal gas that is trapped at every collision, and then either leaves or takes this step, on 15 sites a nm².", "collisions_per_site_and_s_at_10_Pa": [20000.0, 18000.0, 17000.0], "log10_chance_per_collision": {"rev-vdW-DF2": [-11.2, -9.5, -8.3], "r²SCAN+rVV10": [-11.7, -9.9, -8.7], "optB88-vdW": [-11.3, -9.6, -8.4], "RPBE": [-14.8, -12.5, -10.9], "range": [3.6, 3.0, 2.6], "range_without_RPBE": [0.5, 0.4, 0.4]}}}, "in_rev-vdW-DF2": {"apart": {"CH4*": "no bond to the slab", "CH3*": "C to 1 Al", "H*": "H to 1 Al"}, "along_the_path": {"before": {"eV_against_the_top_on_the_structures_mesh": -1.14, "parting_C1–H3_Å": 1.1, "bonded": "no bond to the slab"}, "top": {"eV_against_the_top_on_the_structures_mesh": 0.0, "parting_C1–H3_Å": 1.45, "bonded": "C to 1 Al; H to 2 Al"}, "after": {"eV_against_the_top_on_the_structures_mesh": -1.42, "parting_C1–H3_Å": 3.0, "bonded": "C to 1 Al; H to 1 Al"}}, "at_the_top": {"bonds_to_the_slab_Å": {"C1–Al(s)": [2.21], "H3–Al(s)": [1.95, 1.97]}, "own_bonds_Å": {"C1–H2": 1.1, "C1–H4": 1.11, "C1–H5": 1.1}, "bader_charge_e": -0.71, "bader_charges_e": {"C1": -0.48, "H2": 0.03, "H3": -0.29, "H4": 0.01, "H5": 0.03}, "work_function_eV": {"clean": 3.87, "with_it": 3.85}, "largest_move_of_a_slab_atom_Å": 0.39, "wavenumbers_cm-1": "1303i 106 182 202 335 494 659 942 1075 1291 1376 1398 2788 2977 3043", "structure_Å": "C1 0.00 0.00 2.39; H2 0.81 0.56 2.87; H3 -0.36 1.12 1.54; H4 0.30 -1.07 2.39; H5 -0.93 0.07 2.98; Al(s) -0.10 -0.27 0.21; Al(s) -0.76 2.50 0.20"}}, "notes": ["No barrier was sought between the gas and its adsorbed state."], "run_times": ["a search for a fragment's poses with the learned potential PET-MAD (95 atoms): 132 s on 16 vCPUs (AMD EPYC).", "a search for a step's saddles with the learned potential PET-MAD (95 atoms): 798 s on 16 vCPUs (AMD EPYC).", "rev-vdW-DF2 search for a saddle and its ends in our DFT code, with the learned potential PET-MAD choosing the steps, 2 runs (95 atoms): 398 to 555 s each on 16 vCPUs (AMD EPYC).", "rev-vdW-DF2 relaxation of a slab in our DFT code (90 atoms): 31 s on 16 vCPUs (AMD EPYC).", "rev-vdW-DF2 single point on a slab in our DFT code, with a search for lower electronic states, 3 runs (90 to 95 atoms): 43 to 650 s each on 16 vCPUs (Intel Xeon).", "r²SCAN+rVV10 single point on a slab in our DFT code, with a search for lower electronic states, 2 runs (90 to 95 atoms): 135 to 138 s each on 16 vCPUs (AMD EPYC).", "optB88-vdW single point on a slab in our DFT code, with a search for lower electronic states, 2 runs (90 to 95 atoms): 32 to 47 s each on 16 vCPUs (AMD EPYC).", "RPBE single point on a slab in our DFT code, with a search for lower electronic states, 2 runs (90 to 95 atoms): 42 to 81 s each on 16 vCPUs (AMD EPYC).", "searches for saddles and their ends with a learned potential, and not DFT (95 atoms): 14 s on one shared H100.", "rev-vdW-DF2 force constants of an adsorbate by finite differences in our DFT code (95 atoms): 334 s on 16 vCPUs (AMD EPYC)."]}